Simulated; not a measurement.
{"formula": "Mn2Sb", "space_group": "P4/nmm", "property": "magnetic ground state among collinear orders", "method": {"name": "r²SCAN", "program": "dft", "known_error": "On metals of V to Ni other than oxides and halides in our tests, it told rightly whether a magnet has a net moment or is an antiferromagnet in 82 of 96, made strong magnets' net moments 14% too large on average, and gave moments to 13 of 22 that have no magnetic order. Its competing phases and elements may have used one too. Put on one zero, their energies agreed within 0.13 meV per atom in nine of ten, but about one magnetic run in fifty ended in another state."}, "notes": ["The moments are spins alone, and a site's is that within a sphere whose radius is about 0.4 of its atom's shortest bond.", "A label such as Mn1 counts that element's sites, in the structure's order.", "The values with spin–orbit coupling rest on a further run, with no atom moved and the spins started along c. All the others leave it out.", "The polarisation is averaged over about 0.1 eV.", "Moments that are too large can reverse the polarisation's sign, as they do in iron.", "In our tests r²SCAN made most magnetic metals' net moments too large, a few by over half. A weak moment can be several times too large, and even a large one may not be real.", "r²SCAN's large moments on Mn made several metals' volumes over 5% too large in our tests."], "caution": "Some of these results are doubtful; see the notes after them.", "structure": {"origin_choice": 2, "cell": {"a": 4.169, "c": 6.505}, "sites": [["Mn", "2a", 0.75, 0.25, 0], ["Mn", "2c", 0.25, 0.25, 0.2885], ["Sb", "2c", 0.25, 0.25, 0.7204]], "relaxed_in": "r²SCAN", "starting_structure": "a measured one from the Crystallography Open Database"}, "values": {"magnetic_order": "ferrimagnetic", "kind_of_order_is_decided_in_this_method": false, "net_moment_μB_per_formula_unit": 0.88, "magnetisation_T": 0.18, "site_moments_μB": {"Mn1": -3.54, "Mn2": 4.24, "Sb": 0.04}, "spin_polarisation_at_fermi_level_percent": 52, "with_spin_orbit": {"sizes_of_spin_moments_μB": {"Mn": {"from": 3.54, "to": 4.24}}, "net_spin_moment_μB_per_formula_unit": 0.88}, "without_it_on_the_same_k_points": {"sizes_of_spin_moments_μB": {"Mn": {"from": 3.54, "to": 4.24}}, "net_spin_moment_μB_per_formula_unit": 0.88}, "list_of_orders": [{"order": "the ground state's order (spins opposed in all of the Mn1–Mn2 pairs at 2.80 Å and none of the Mn2–Mn2 pairs at 4.03 Å)", "energy_meV_per_magnetic_atom": -114}, {"order": "spins opposed in all of the Mn1–Mn2 pairs at 2.80 Å and all of the Mn2–Mn2 pairs at 4.03 Å", "energy_meV_per_magnetic_atom": -110}, {"order": "spins opposed in none of the Mn1–Mn2 pairs at 2.80 Å and all of the Mn2–Mn2 pairs at 4.03 Å", "energy_meV_per_magnetic_atom": -8.0}, {"order": "parallel spins", "energy_meV_per_magnetic_atom": 0}]}, "measured": ["The measured magnetic order is ferrimagnetic (quoted by Zhang et al., arXiv:2607.21894, 2026).", "The measured net moment is about 1.74 μB per formula unit, on a bulk sample (quoted by Chen et al., Acta Materialia, 2023).", "The measured ordered moment of its Mn atoms is 3.87 μB, the larger of two Mn sites' moments, by neutron diffraction (quoted by Shen et al., Journal of Alloys and Compounds, 2021).", "A real order can be non-collinear, or repeat over a longer distance than any of the few arrangements that are calculated.", "A measured moment includes the orbital part, which a calculation without spin–orbit coupling leaves out.", "An ordered moment that is measured by neutrons includes the orbital part, and in an antiferromagnet is lowered by zero-point fluctuations of the spins, while a calculated one is the spin within a sphere.", "Measured: saturation magnetisation 0.29 T (293 K).", "Measured: saturation magnetisation 0.29 T (tetragonal Fe2As type, 298 K).", "Measured: saturation moment per atom 0.624 μB.", "Measured: saturation moment per atom 0.627 μB (tetragonal)."], "ground_state": {"method": "r²SCAN", "program": "dft", "energy_above_hull_meV_per_atom": 0}, "notes_on_the_results": {"notes": ["By their coarse meshes of k-points, the list's energies can be several meV off.", "Learned potentials relaxed some other structures of this formula and put them higher, and DFT didn't calculate them, so one may still be lower.", "The magnetic order is undecided, since the lowest states are too close to rank with confidence. One of them has opposed spins and no net moment, and the values are for another. Spins are opposed in all of the Mn1–Mn2 pairs at 2.80 Å and in none of the Mn1–Mn1 pairs at 2.95 Å.", "This is the lowest state found from 20 collinear starts. The list's distances and energies, per Mn, are from rougher runs with fewer k-points, on one structure close to the final one. With the two compared states relaxed and with the full k-points, this state lies 70 meV per Mn below parallel spins. The list leaves out further states, from +3.5 up."]}}